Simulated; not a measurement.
{"formula": "TlCr5Se8", "space_group": "P1", "property": "relaxed structure and ground state", "method": {"name": "LDA", "program": "dft", "in_general": "The crystal is relaxed with density functional theory in a plane-wave PAW code, using LDA, the local density approximation, with spin. DFT starts from a learned potential's guess (PET-MAD or PET-OMat) where that lies near the starting structure, and from the starting structure too where the guess goes far. A few collinear magnetic orders are tried wherever a moment survives, and the relaxation keeps the starting symmetry unless such an order lowers it. All this is at 0 K, for perfectly ordered crystals, without zero-point energy, spin–orbit coupling, a Hubbard U or long-range dispersion forces.", "caveats": ["Spin–orbit coupling, which is left out, may narrow or close this gap. In our tests on 202 insulators with thallium, pooled over methods from PBE and r²SCAN to hybrids and G₀W₀, it took 0.15 eV off the gap in the median, and up to 1.0.", "Its PAW files were made for PBE, and in tests two programs' LDA formation energies typically differed by 0.01 eV per atom, and by 0.02 in oxides."]}, "structure": {"cell": {"a": 3.415, "b": 8.646, "c": 9.142, "alpha": 103.32, "beta": 100.66, "gamma": 90.91}, "sites": [["Tl", "1a", 0, 0, 0], ["Cr", "1a", 0.1663, 0.5004, 0.3071], ["Cr", "1a", 0.2435, 0.8314, 0.415], ["Cr", "1a", 0.5854, 0.4996, 0], ["Cr", "1a", 0.7964, 0.1694, 0.5867], ["Cr", "1a", 0.8552, 0.5007, 0.6945], ["Se", "1a", 0.1431, 0.6795, 0.141], ["Se", "1a", 0.2646, 0.3442, 0.513], ["Se", "1a", 0.3389, 0.0033, 0.6697], ["Se", "1a", 0.4341, 0.6765, 0.8273], ["Se", "1a", 0.5977, 0.3242, 0.1742], ["Se", "1a", 0.7058, 0.9959, 0.3324], ["Se", "1a", 0.7669, 0.6553, 0.4884], ["Se", "1a", 0.9887, 0.3206, 0.859]], "relaxed_in": "LDA", "starting_structure": "a measured one from the Crystallography Open Database", "before_relaxation": {"space_group": "C2/m", "cell": {"a": 18.699, "b": 3.594, "c": 8.942, "beta": 104.7}, "sites": [["Tl", "2a", 0, 0, 0], ["Cr", "2d", 0, 0.5, 0.5], ["Cr", "4i", 0.1571, 0, 0.4819], ["Cr", "4i", 0.2046, 0, 0.8336], ["Se", "4i", 0.0738, 0, 0.6613], ["Se", "4i", 0.2604, 0, 0.3425], ["Se", "4i", 0.3319, 0, 0.007], ["Se", "4i", 0.415, 0, 0.6789]]}}, "values": {"volume_Å3_per_atom": 18.4, "density_g_per_cm3": 7.06, "formation_energy_eV_per_atom": -0.425, "band_gap_eV": 0.1, "least_direct_gap_eV": 0.12, "magnetic_order": "antiferromagnetic", "net_spin_moment_μB_per_formula_unit": 0.0, "largest_atomic_spin_moment_μB": 2.27}, "measured": ["The calculation began from the structure of COD 1536714 (Klepp and Boller, Journal of Solid State Chemistry 48, 388, 1983)."], "notes_on_the_results": {"notes": ["Relaxed TlCr₅Se₈: space group P1, 14 atoms in the primitive cell, 18.40 Å³ per atom, 7.06 g/cm³", "The crystal began in space group C2/m with 14 atoms in the primitive cell, and lost some of that symmetry.", "Neighbours: Tl has 10 Se at 3.27 to 3.52 Å and 2 Tl at 3.41 Å. Cr1, Cr2, Cr4 and Cr5 have 6 Se at 2.39 to 2.54 Å and 1 Cr at 2.80 Å [CrSe₆ octahedron, angles 79 to 100°]. Cr3 has 6 Se at 2.40 to 2.50 Å [CrSe₆ octahedron, angles 81 to 99°]. Se1 and Se8 have 4 Cr at 2.40 to 2.50 Å and 1 Tl at 3.31 to 3.32 Å. Se2 and Se7 have 5 Cr at 2.47 to 2.54 Å. Se3 and Se6 have 3 Cr at 2.42 to 2.48 Å and 2 Tl at 3.38 to 3.52 Å. Se4 and Se5 have 3 Cr at 2.39 to 2.44 Å and 2 Tl at 3.27 to 3.39 Å.", "Formation energy: −0.425 eV per atom, from hcp Tl (space group P6_3/mmc), bcc Cr (space group Im-3m) and trigonal Se (space group P3_121).", "Magnetism: undecided, since the lowest states are too close to rank with confidence. One has a net moment of 3.0 μB per formula unit, and the results here are for another, which is antiferromagnetic, with no net moment. Spins are opposed in all of the Cr1–Cr2 pairs at 2.80 Å and in all of the Cr4–Cr5 pairs at 2.80 Å. The moments within atomic spheres, whose radii are about 0.4 of each atom's shortest bond and so grow with it, are Cr3 ±2.15, Cr5 ±2.06, Cr1 ±2.09, Cr4 ±2.27, Cr2 ±2.25 μB.", "This is the lowest state found from 41 collinear starts. On one structure from earlier in the search, far from the final one, rougher runs with fewer k-points give the states these energies in meV per Cr, by the share of Cr–Cr pairs that are opposed: this order (all at 2.80 Å, half at 3.24 Å, 6/7 at 3.42 Å, half at 4.56 Å and none at 5.50 Å), −131; all at 2.80 Å, all at 3.24 Å, 2/7 at 3.42 Å, none at 4.56 Å and none at 5.50 Å, −123; all at 2.80 Å, half at 3.24 Å, 6/7 at 3.42 Å, half at 4.56 Å and all at 5.50 Å, −114; all at 2.80 Å, all at 3.24 Å, none at 3.42 Å, all at 4.56 Å and none at 5.50 Å, −110; parallel, 0. With each relaxed and with the full k-points, this state lies 124 meV per Cr below parallel spins. The list leaves out further states, from −83 up.", "Band gap (LDA): 0.10 eV, indirect. The least direct gap is 0.12 eV. That is in the zone of the magnetic cell, which is twice as large as the crystal's primitive cell and folds its bands. Spin–orbit coupling, which is left out, may narrow or close this gap. In our tests on 202 insulators with thallium, pooled over methods from PBE and r²SCAN to hybrids and G₀W₀, it took 0.15 eV off the gap in the median, and up to 1.0."]}, "run_times": {"this_calculation": ["LDA single point, 2 runs (14 atoms): 13 s (40 k-points, spin-polarised) and 13 s (144 k-points, light settings) on 4 vCPUs.", "LDA single point, 47 runs (spin-polarised, light settings): from 7 s (14 atoms, 144 k-points) to 47 s (28 atoms, 80 k-points) on 16 vCPUs, summing to 14 min.", "LDA relaxation, 14 runs (spin-polarised): from 25 s (14 atoms, 405 k-points, 2 steps) to 2.8 min (28 atoms, 240 k-points, 3 steps) on 16 vCPUs, summing to 16 min.", "LDA single point with band energies, 3 runs (28 atoms, 240 k-points, spin-polarised): from 95 s (bands at 23 k-points) to 2.9 min (bands at 15 k-points) on 16 vCPUs, summing to 7.3 min.", "Together these used 9.8 vCPU-hours."]}}